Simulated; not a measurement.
{"formula": "CsKMo3O10", "space_group": "P-1", "property": "elastic stiffness", "method": {"name": "r²SCAN, from the stresses under strains of about 1% with the atoms relaxed, at 0 K", "program": "dft", "known_error": "In our tests of r²SCAN on semiconductors and insulators without moments, the bulk modulus was typically 6% from the measured one (167 crystals), and the shear modulus 4%, mostly too high (57)."}, "notes": ["The constants are the independent ones, in Voigt's notation, with x along a and y in the plane of a and b.", "The first three moduli are a polycrystal's, as Hill's means of Reuss's and Voigt's bounds, and they give the sound speeds and the Debye temperature. The hydrostatic bulk modulus is a single crystal's, in the limit of zero pressure. The minimum conductivity is Cahill's estimate of what vibrations alone would carry in the same solid fully disordered, at high temperature, and isn't the crystal's.", "An elastically stable crystal can still have unstable vibrations.", "The remaining notes are on the crystal's structure and ground state.", "In a wide-gap oxide of Ti, V, Nb, Ta, Mo or W, the gap in r²SCAN is typically 0 to 15% below the measured edge of absorption, by our tests."], "caution": "Some of these results are doubtful; see the notes after them.", "structure": {"cell": {"a": 8.251, "b": 8.356, "c": 8.532, "alpha": 64.23, "beta": 86.19, "gamma": 74.15}, "sites": [["Cs", "2i", 0.1895, 0.2676, 0.4143], ["K", "2i", 0.3443, 0.526, 0.7756], ["Mo", "2i", 0.0509, 0.1988, 0.9623], ["Mo", "2i", 0.2723, 0.8342, 0.3072], ["Mo", "2i", 0.4656, 0.9317, 0.8574], ["O", "2i", 0.0857, 0.3769, 0.774], ["O", "2i", 0.0954, 0.8981, 0.1299], ["O", "2i", 0.0997, 0.6933, 0.9421], ["O", "2i", 0.1491, 0.8517, 0.4715], ["O", "2i", 0.2389, 0.1246, 0.1115], ["O", "2i", 0.2506, 0.0317, 0.814], ["O", "2i", 0.3442, 0.6, 0.372], ["O", "2i", 0.4536, 0.9065, 0.3594], ["O", "2i", 0.4805, 0.843, 0.0964], ["O", "2i", 0.491, 0.269, 0.1692]], "relaxed_in": "r²SCAN", "starting_structure": "a measured one from the Crystallography Open Database"}, "values": {"bulk_modulus_GPa": 22.4, "shear_modulus_GPa": 10.9, "young_modulus_GPa": 28.1, "poisson_ratio": 0.29, "elastically_stable": true, "elastic_constants_GPa": {"C11": 64.6, "C12": 22.6, "C13": 15.8, "C22": 41.5, "C23": 15.3, "C33": 24.1, "C44": 7.1, "C55": 14.2, "C66": 17.8, "C14": -2.2, "C15": -1.4, "C16": 6.5, "C24": -1.3, "C25": 2.5, "C26": 2.2, "C34": -5.3, "C35": 3.4, "C36": -4.3, "C45": -2.7, "C46": 0.5, "C56": -2.0}, "density_g_per_cm3": 4.05, "hydrostatic_bulk_modulus_GPa": 18.5, "bulk_modulus_bounds_GPa": [18.5, 26.4], "shear_modulus_bounds_GPa": [8.8, 12.9], "universal_anisotropy_index": 2.7, "bulk_over_shear_modulus": 2.06, "young_moduli_along_x_y_z_GPa": [45.2, 27.5, 12.6], "linear_compressibilities_along_x_y_z_per_TPa": [2.28, 7.3, 44.6], "longitudinal_sound_speed_km_per_s": 3.02, "transverse_sound_speed_km_per_s": 1.64, "mean_sound_speed_km_per_s": 1.83, "debye_temperature_K": 212, "minimum_lattice_thermal_conductivity_W_per_m_K": 0.53}, "ground_state": {"method": "r²SCAN", "program": "dft", "energy_above_hull_meV_per_atom": 0, "magnetic_order": "none"}, "notes_on_the_results": {"notes": ["The crystal is so anisotropic that its polycrystal's moduli are only a rough guide."]}, "run_times": {"this_property": ["r²SCAN relaxation in a fixed cell for the elastic constants, 13 runs (30 atoms, 48 k-points): from 27 s (7 steps) to 78 s (8 steps) on 16 vCPUs, summing to 11 min."]}}